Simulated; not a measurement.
{"formula": "Sc5CoAu4", "space_group": "P4/mmm", "property": "magnetocrystalline anisotropy and orbital moments", "method": {"name": "r²SCAN with spin–orbit coupling, in the projected form, by second variation, summed by tetrahedra", "program": "dft", "known_error": "On 20 ferromagnetic metals in our tests, given their measured structures and orders, it had the measured easy direction for 16 and the anisotropy constant within a factor of two for 10, but another order can reverse its sign. r²SCAN has no unique form for spins that can tilt. On 60 random magnets with small cells, in the DFT code but with smearing, older PAW data and coarser k-meshes, the spin–orbit part in its multicollinear form, which we trust less, differed from the projected form's by a median of 21%, and had the other sign for 6. In the projected form, second variation came within 10% of self-consistent runs for 56 of the 58 of those that had both."}, "notes": ["With so heavy an element, second variation can be a third off a self-consistent result.", "The anisotropy is for 0 K, and includes the dipolar energy. We haven't tested the orbital moments against measurements.", "An element's sites are numbered as they come in the structure.", "The remaining notes are on the crystal's structure and ground state.", "r²SCAN puts the magnetic metals Cr, Fe and Co too low in energy beside many of their compounds, so one that has been made can seem unstable, most of all where that element is among its competing phases.", "r²SCAN can give a metal moments that are too large, or that the real one lacks, and can choose the wrong order."], "structure": {"cell": {"a": 3.326, "c": 16.881}, "sites": [["Sc", "1a", 0, 0, 0], ["Sc", "2g", 0, 0, 0.2053], ["Sc", "2g", 0, 0, 0.4106], ["Co", "1d", 0.5, 0.5, 0.5], ["Au", "2h", 0.5, 0.5, 0.1027], ["Au", "2h", 0.5, 0.5, 0.3079]], "relaxed_in": "r²SCAN", "starting_structure": "a calculated one from the Alexandria database"}, "values": {"anisotropy_constant_MJ_per_m3": -0.46, "anisotropy_energy_meV_per_magnetic_atom": -0.53, "easy_plane_at_right_angles_to": "c", "direction_is_clear_of_the_k_point_error": true, "orbital_moments_μB": {"spins along c": {"Sc3": -0.007, "Co": 0.052}, "spins along a": {"Sc3": -0.012, "Co": 0.059}}}, "ground_state": {"method": "r²SCAN", "program": "dft", "energy_above_hull_meV_per_atom": 11, "magnetic_order": "antiferromagnetic"}, "notes_on_the_results": {"notes": ["In the calculated order, spins are parallel out to 16.63 Å, and opposed in all of the Co–Co pairs at 16.88 Å and in none at 16.96 Å. The real crystal's pattern can be another.", "Spin–orbit coupling is added to the collinear state by second variation. In r²SCAN the spin moments within atomic spheres are Sc3 ±0.18, Co ±1.55 μB.", "The spins lie in the plane at right angles to c. Along c they cost 0.53 meV per magnetic atom more, so K = −0.46 MJ/m³, to within about 0.09 from the k-points and how they are summed.", "In meV per magnetic atom, the energy along a less that along c is made of −0.304 from spin–orbit coupling in second variation with smearing, −0.220 from removing the smearing and −0.010 from the dipolar fields between the atoms (without a sample's shape). Half the change in each element's spin–orbit energy is Sc +0.003, Co −0.040, Au −0.042. That splits what two elements cause together equally between them, and would add up to the first part if second order were exact. Here the shares add up to −0.079, which is far from it, so they are at best a rough guide to which element causes the anisotropy.", "Orbital moments are means over a site's atoms, projected on orthogonalised (Löwdin) atomic orbitals, in second variation, and positive where parallel to the atom's spin.", "The dipolar part is summed over the spin density of the run without spin–orbit coupling. It leaves out each atom's field on itself, taking an atom to be all the points that lie nearest to it.", "In its projected form, r²SCAN sees the spin density only along the direction that is being tested, so a tilt of the spins away from that direction has no exchange field.", "By the DFT code's own check, second variation's spin–orbit part may be off even in sign, through terms of higher order in the coupling or too coarse a k-mesh.", "The finest k-mesh has 4,374 points. The directions' energies are summed on it by tetrahedra, which have no smearing but converge more slowly with the k-mesh. The density, the spin and orbital moments and the elements' shares have a Gaussian smearing of 0.1 eV. The PAW data and the cutoff, of 561 eV, are the defaults of the DFT code."]}, "run_times": {"this_property": ["r²SCAN single point (20 atoms, 162 k-points, spin-polarised): 2.5 min on 8 vCPUs (Intel Xeon).", "NumPy and SciPy, dipolar sum over the spin density: 26 s on 8 vCPUs (Intel Xeon).", "r²SCAN single point with force-theorem magnetic anisotropy, continued from the converged state, 3 runs (20 atoms, 162 k-points, spin-polarised): from 7.9 min to 42 min (4,374-point k-mesh for the non-self-consistent bands) on 8 vCPUs (Intel Xeon), summing to 72 min.", "Together these used 10 vCPU-hours."]}}